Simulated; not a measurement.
{"pair": "Ni–Sb", "atomic_numbers": [28, 51], "series": ["Short-range repulsion between Ni and another atom", "Short-range repulsion between Sb and another atom"], "about": "The energy of two neutral atoms as they're pushed together, over that of the separate atoms in the same method. It sets how an ion scatters and slows in plasma etching, sputtering and implantation. Each value is that of the lowest electronic state found with the nuclei at rest. A real collision can be too fast to stay in that state, and can eject electrons, and in a solid the neighbours change the last few eV.", "method": "All-electron calculations in PySCF, spin-unrestricted, with scalar relativity (spin-free X2C), Gaussian nuclei, density fitting and no spin–orbit coupling. The basis is Dyall's uncontracted all-electron triple-zeta one, to which we added even-tempered diffuse functions, and d and f functions in its gaps. It has no counterpoise correction. Of the functionals, r²SCAN is the main one, and only ωB97M-V has a term for dispersion.", "search": "At each distance r²SCAN searched the spins and the numbers of filled σ, π, δ and φ orbitals, in the like double-zeta basis, with real orbitals and the symmetry C2v. It moved one electron at a time, tried the neighbouring distances' configurations and orbitals, and tried opposite spins on the two atoms. The other methods ranked up to twelve of its configurations within 2 eV of its lowest, in that basis. Its own lowest few and each of theirs were then run in the triple-zeta basis, where each method gives its lowest. They all start from r²SCAN's orbitals, so they can miss a state that it puts higher or lacks, as where Hartree–Fock would part the two spins further, or slide into another of the same symmetry. No solution's stability was tested, so one may be a saddle point, and too high. For each free atom, up to eight within 2 eV were run in every method. A d-block atom was also run from every high-spin filling of its s and d orbitals, and of their hybrids. Under about 100 eV, Hartree–Fock then made a like search of its own for the pair, and gives the lower of its two results. MP2 and CCSD(T) weren't run on that search's states.", "correlated_methods": "CCSD(T) is unrestricted MP2 in the triple-zeta basis, plus the difference between CCSD(T) and MP2 in the double-zeta one, without its highest empty orbitals. For the pair it's the lowest over the configurations that are lowest in r²SCAN, ωB97M-V or MP2. A run with an amplitude over 0.6 has broken down, and isn't counted, for the pair or for an atom. CCSD(T) also needs the same Hartree–Fock determinant in both bases. So under 100 eV it isn't given where a jump in the difference between their MP2 correlation energies suggests otherwise, as at about 0.2% of points. MP2 and CCSD(T) correlate the outer 25 of the 79 electrons, and are given only at distances where a gap still lies between those and the rest. In MP2 tests of four heavy pairs that freeze shallow shells, that raised the repulsion by up to 4% at 20 to 110 eV, and by up to 16% at a few eV.", "formulas": "ZBL, Kr–C and Molière aren't calculations of this pair. They're the general screened Coulomb formulas that simulators of sputtering and implantation use, with the last two on Firsov's screening length, as in SDTrimSP's manual (Mutzke et al., report IPP 2019-02).", "numerical_checks": "A sample of 89 pairs was searched again, about twice as widely. Atoms with open d shells are the hardest to search, and there is one such atom in 39 of those pairs, and two in 14. Of the sample's 1845 distances, the second search was over 0.05 eV lower at 5 (at worst by 0.08 eV, for Mg–La at 2.2 Å, or 4% of its energy of 2.11 eV), and the first at 4 (at worst by 0.12 eV, for Br–Zr at 2 Å, or 7.1% of its energy of -1.67 eV). At 24 test geometries of 12 pairs, a much finer grid, exact integrals on the same density, and dropping fewer nearly dependent functions each moved r²SCAN's repulsion by at most 0.004 eV, and at most 0.7%.", "lab_check": "This sort of pair hasn't been checked against measurements, which we have only for pairs of noble gases. Pairs of noble gases missed our check against 26 curves of 14 pairs, which were fitted to the scattering of fast beams between 1954 and 1974, and mostly come from one review (Leonas, Sov. Phys. Usp. 15, 266 (1973)). At the middles of those curves, from 0.4 to 78 eV, r²SCAN's closest approach is off by a mean 5.4% (the mark was 5%, the signed mean is +3.7% and the worst 13%), CCSD(T)'s by 5.4% and the ZBL formula's by 9.7%. In its changes between pairs, of a mean 0.61 Å, r²SCAN is off by 21% (the mark was a third), with the right sign in 219 of the 222 over 0.1 Å.", "doubts": ["Some of these results are doubtful; see the notes after them."], "free_atoms_in_r²SCAN": {"Ni": {"spin": 2, "highest_filled_level_eV": -5.01}, "Sb": {"spin": 3, "highest_filled_level_eV": -5.83}}, "energies_eV": [{"distance_Å": 0.3, "r²SCAN": 8858.7, "LDA": 8836.1, "PBE0": 8853.2, "ωB97M-V": 8858.3, "Hartree–Fock": 8869.0, "ZBL": 9041.2, "Kr–C": 8706.7, "Molière": 9166.2}, {"distance_Å": 0.35, "r²SCAN": 5959.6, "LDA": 5939.9, "PBE0": 5955.2, "ωB97M-V": 5959.9, "Hartree–Fock": 5970.6, "ZBL": 6077.5, "Kr–C": 5856.0, "Molière": 6439.0}, {"distance_Å": 0.4, "r²SCAN": 4166.0, "LDA": 4149.3, "PBE0": 4162.3, "ωB97M-V": 4166.5, "Hartree–Fock": 4175.3, "ZBL": 4227.1, "Kr–C": 4065.3, "Molière": 4666.6}, {"distance_Å": 0.45, "r²SCAN": 2994.5, "LDA": 2980.8, "PBE0": 2992.1, "ωB97M-V": 2995.4, "Hartree–Fock": 3004.6, "ZBL": 3021.6, "Kr–C": 2895.1, "Molière": 3458.3}, {"distance_Å": 0.5, "r²SCAN": 2138.5, "LDA": 2127.5, "PBE0": 2136.4, "ωB97M-V": 2139.3, "Hartree–Fock": 2145.8, "ZBL": 2208.5, "Kr–C": 2105.8, "Molière": 2605.3}, {"distance_Å": 0.6, "r²SCAN": 1139.3, "LDA": 1131.8, "PBE0": 1138.4, "ωB97M-V": 1140.5, "Hartree–Fock": 1145.7, "ZBL": 1243.1, "Kr–C": 1172.5, "Molière": 1530.8}, {"distance_Å": 0.7, "r²SCAN": 659.5, "LDA": 653.8, "PBE0": 659.1, "ωB97M-V": 660.8, "Hartree–Fock": 666.3, "MP2": 661.4, "CCSD(T)": 661.9, "ZBL": 737.3, "Kr–C": 688.0, "Molière": 928.6}, {"distance_Å": 0.8, "r²SCAN": 403.4, "LDA": 398.8, "PBE0": 403.4, "ωB97M-V": 404.8, "Hartree–Fock": 410.2, "MP2": 405.2, "CCSD(T)": 405.8, "ZBL": 454.7, "Kr–C": 419.8, "Molière": 575.8}, {"distance_Å": 0.9, "r²SCAN": 253.5, "LDA": 249.5, "PBE0": 253.7, "ωB97M-V": 254.8, "Hartree–Fock": 260.5, "MP2": 254.9, "CCSD(T)": 255.6, "ZBL": 289.0, "Kr–C": 263.6, "Molière": 362.9}, {"distance_Å": 1.0, "r²SCAN": 158.3, "LDA": 154.7, "PBE0": 158.7, "ωB97M-V": 159.6, "Hartree–Fock": 166.3, "MP2": 158.5, "CCSD(T)": 159.9, "ZBL": 188.4, "Kr–C": 169.2, "Molière": 231.6}, {"distance_Å": 1.1, "r²SCAN": 97.87, "LDA": 94.75, "PBE0": 98.27, "ωB97M-V": 98.84, "Hartree–Fock": 104.7, "MP2": 97.62, "CCSD(T)": 98.97, "ZBL": 125.5, "Kr–C": 110.4, "Molière": 149.3}, {"distance_Å": 1.2, "r²SCAN": 60.64, "LDA": 58.02, "PBE0": 61.22, "ωB97M-V": 61.83, "Hartree–Fock": 67.39, "MP2": 59.69, "CCSD(T)": 61.44, "ZBL": 85.21, "Kr–C": 72.94, "Molière": 97.05}, {"distance_Å": 1.3, "r²SCAN": 37.64, "LDA": 35.24, "PBE0": 38.19, "ωB97M-V": 38.73, "Hartree–Fock": 44.26, "MP2": 36.49, "CCSD(T)": 38.3, "ZBL": 58.87, "Kr–C": 48.68, "Molière": 63.53}, {"distance_Å": 1.4, "r²SCAN": 23.26, "LDA": 21.05, "PBE0": 23.78, "ωB97M-V": 24.21, "Hartree–Fock": 29.78, "MP2": 21.95, "CCSD(T)": 23.85, "ZBL": 41.32, "Kr–C": 32.74, "Molière": 41.84}, {"distance_Å": 1.5, "r²SCAN": 14.04, "LDA": 11.68, "PBE0": 14.58, "ωB97M-V": 14.93, "Hartree–Fock": 19.9, "MP2": 12.41, "CCSD(T)": 14.54, "ZBL": 29.43, "Kr–C": 22.17, "Molière": 27.69}, {"distance_Å": 1.6, "r²SCAN": 7.846, "LDA": 5.613, "PBE0": 8.486, "ωB97M-V": 8.73, "Hartree–Fock": 13.36, "MP2": 6.011, "CCSD(T)": 8.323, "ZBL": 21.24, "Kr–C": 15.09, "Molière": 18.41}, {"distance_Å": 1.8, "r²SCAN": 1.364, "LDA": -0.667, "PBE0": 2.033, "ωB97M-V": 2.219, "Hartree–Fock": 6.203, "MP2": -0.695, "CCSD(T)": 1.815, "ZBL": 11.47, "Kr–C": 7.08, "Molière": 8.23}, {"distance_Å": 2.0, "r²SCAN": -1.072, "LDA": -2.956, "PBE0": -0.801, "ωB97M-V": -0.645, "Hartree–Fock": 3.073, "MP2": -0.887, "CCSD(T)": -0.548, "ZBL": 6.437, "Kr–C": 3.367, "Molière": 3.725}, {"distance_Å": 2.2, "r²SCAN": -2.05, "LDA": -3.488, "PBE0": -1.845, "ωB97M-V": -1.715, "Hartree–Fock": 1.475, "MP2": -1.784, "CCSD(T)": -1.546, "ZBL": 3.727, "Kr–C": 1.619, "Molière": 1.703}], "closest_approach": {"about": "The turning point of a head-on collision with that energy in the centre-of-mass frame, by interpolating each method's energies.", "values": [{"energy_eV": 1, "distance_Å": {"r²SCAN": 1.821, "LDA": 1.724, "PBE0": 1.854, "ωB97M-V": 1.865, "MP2": 1.701, "CCSD(T)": 1.85, "ZBL": 2.718, "Kr–C": 2.333, "Molière": 2.337}, "formulas'_errors_in_%_of_r²SCAN's_distance": {"ZBL": 49.3, "Kr–C": 28.1, "Molière": 28.4}, "of_the_methods_but_Hartree–Fock": {"spread_in_%_of_r²SCAN's_distance": 9.0, "against_ZBL": "all stop the atoms closer together"}}, {"energy_eV": 3, "distance_Å": {"r²SCAN": 1.728, "LDA": 1.662, "PBE0": 1.757, "ωB97M-V": 1.765, "Hartree–Fock": 2.007, "MP2": 1.654, "CCSD(T)": 1.745, "ZBL": 2.282, "Kr–C": 2.031, "Molière": 2.055}, "formulas'_errors_in_%_of_r²SCAN's_distance": {"ZBL": 32.1, "Kr–C": 17.6, "Molière": 18.9}, "of_the_methods_but_Hartree–Fock": {"spread_in_%_of_r²SCAN's_distance": 6.4, "against_ZBL": "all stop the atoms closer together"}}, {"energy_eV": 10, "distance_Å": {"r²SCAN": 1.56, "LDA": 1.524, "PBE0": 1.571, "ωB97M-V": 1.576, "Hartree–Fock": 1.674, "MP2": 1.533, "CCSD(T)": 1.568, "ZBL": 1.846, "Kr–C": 1.708, "Molière": 1.751}, "formulas'_errors_in_%_of_r²SCAN's_distance": {"ZBL": 18.3, "Kr–C": 9.5, "Molière": 12.3}, "of_the_methods_but_Hartree–Fock": {"spread_in_%_of_r²SCAN's_distance": 3.3, "against_ZBL": "all stop the atoms closer together"}}, {"energy_eV": 30, "distance_Å": {"r²SCAN": 1.347, "LDA": 1.332, "PBE0": 1.351, "ωB97M-V": 1.355, "Hartree–Fock": 1.398, "MP2": 1.339, "CCSD(T)": 1.352, "ZBL": 1.494, "Kr–C": 1.422, "Molière": 1.48}, "formulas'_errors_in_%_of_r²SCAN's_distance": {"ZBL": 10.9, "Kr–C": 5.6, "Molière": 9.9}, "of_the_methods_but_Hartree–Fock": {"spread_in_%_of_r²SCAN's_distance": 1.7, "against_ZBL": "all stop the atoms closer together"}}, {"energy_eV": 100, "distance_Å": {"r²SCAN": 1.095, "LDA": 1.089, "PBE0": 1.096, "ωB97M-V": 1.098, "Hartree–Fock": 1.11, "MP2": 1.095, "CCSD(T)": 1.098, "ZBL": 1.158, "Kr–C": 1.124, "Molière": 1.193}, "formulas'_errors_in_%_of_r²SCAN's_distance": {"ZBL": 5.7, "Kr–C": 2.6, "Molière": 8.9}, "of_the_methods_but_Hartree–Fock": {"spread_in_%_of_r²SCAN's_distance": 0.8, "against_ZBL": "all stop the atoms closer together"}}, {"energy_eV": 300, "distance_Å": {"r²SCAN": 0.864, "LDA": 0.861, "PBE0": 0.864, "ωB97M-V": 0.865, "Hartree–Fock": 0.869, "MP2": 0.865, "CCSD(T)": 0.865, "ZBL": 0.892, "Kr–C": 0.872, "Molière": 0.942}, "formulas'_errors_in_%_of_r²SCAN's_distance": {"ZBL": 3.2, "Kr–C": 0.9, "Molière": 9.1}, "of_the_methods_but_Hartree–Fock": {"spread_in_%_of_r²SCAN's_distance": 0.5, "against_ZBL": "all stop the atoms closer together"}}, {"energy_eV": 1000, "distance_Å": {"r²SCAN": 0.623, "LDA": 0.621, "PBE0": 0.623, "ωB97M-V": 0.623, "Hartree–Fock": 0.624, "ZBL": 0.641, "Kr–C": 0.629, "Molière": 0.685}, "formulas'_errors_in_%_of_r²SCAN's_distance": {"ZBL": 2.9, "Kr–C": 1.0, "Molière": 10.0}, "of_the_methods_but_Hartree–Fock": {"spread_in_%_of_r²SCAN's_distance": 0.2, "against_ZBL": "all stop the atoms closer together"}}, {"energy_eV": 3000, "distance_Å": {"r²SCAN": 0.4497, "LDA": 0.449, "PBE0": 0.4496, "ωB97M-V": 0.4498, "Hartree–Fock": 0.4502, "ZBL": 0.4511, "Kr–C": 0.4446, "Molière": 0.4748}, "formulas'_errors_in_%_of_r²SCAN's_distance": {"ZBL": 0.3, "Kr–C": -1.1, "Molière": 5.6}, "of_the_methods_but_Hartree–Fock": {"spread_in_%_of_r²SCAN's_distance": 0.2, "against_ZBL": "all stop the atoms closer together"}}]}, "momentum_transfer_cross_section": {"about": "The classical scattering integral of 1 − cos θ over the impact area, at that energy in the centre-of-mass frame, by our own quadrature. A calculated curve counts only where it's positive, so the pair's attraction is left out. The nuclear stopping is the energy that the moving atom loses to one at rest, integrated over the impact area, and so is that area times half its loss in a head-on collision. It's for the elements' mean masses, and leaves out electronic stopping.", "values": [{"energy_eV": 100, "area_Å²": {"r²SCAN": 4.32, "LDA": 4.27, "PBE0": 4.32, "ωB97M-V": 4.34, "MP2": 4.32, "CCSD(T)": 4.33, "ZBL": 4.91, "Kr–C": 4.59, "Molière": 5.1}, "formulas'_errors_in_%_of_r²SCAN's_area": {"ZBL": 13.8, "Kr–C": 6.3, "Molière": 18.1}, "nuclear_stopping": {"Ni on Sb": {"energy_in_the_laboratory_eV": 148, "eV_Å²": {"r²SCAN": 281.0, "ZBL": 319.0}}, "Sb on Ni": {"energy_in_the_laboratory_eV": 307, "eV_Å²": {"r²SCAN": 582.0, "ZBL": 663.0}}}}, {"energy_eV": 300, "area_Å²": {"r²SCAN": 2.79, "LDA": 2.77, "PBE0": 2.79, "ωB97M-V": 2.79, "MP2": 2.8, "CCSD(T)": 2.8, "ZBL": 2.98, "Kr–C": 2.85, "Molière": 3.28}, "formulas'_errors_in_%_of_r²SCAN's_area": {"ZBL": 7.0, "Kr–C": 2.1, "Molière": 17.7}, "nuclear_stopping": {"Ni on Sb": {"energy_in_the_laboratory_eV": 445, "eV_Å²": {"r²SCAN": 544.0, "ZBL": 582.0}}, "Sb on Ni": {"energy_in_the_laboratory_eV": 922, "eV_Å²": {"r²SCAN": 1130.0, "ZBL": 1210.0}}}}, {"energy_eV": 1000, "area_Å²": {"r²SCAN": 1.51, "LDA": 1.51, "PBE0": 1.51, "ωB97M-V": 1.51, "ZBL": 1.6, "Kr–C": 1.54, "Molière": 1.82}, "formulas'_errors_in_%_of_r²SCAN's_area": {"ZBL": 5.7, "Kr–C": 1.8, "Molière": 20.6}, "nuclear_stopping": {"Ni on Sb": {"energy_in_the_laboratory_eV": 1482, "eV_Å²": {"r²SCAN": 984.0, "ZBL": 1040.0}}, "Sb on Ni": {"energy_in_the_laboratory_eV": 3075, "eV_Å²": {"r²SCAN": 2040.0, "ZBL": 2160.0}}}}, {"energy_eV": 3000, "area_Å²": {"r²SCAN": 0.805, "LDA": 0.803, "PBE0": 0.805, "ωB97M-V": 0.805, "ZBL": 0.828, "Kr–C": 0.802, "Molière": 0.939}, "formulas'_errors_in_%_of_r²SCAN's_area": {"ZBL": 2.8, "Kr–C": -0.4, "Molière": 16.6}, "nuclear_stopping": {"Ni on Sb": {"energy_in_the_laboratory_eV": 4446, "eV_Å²": {"r²SCAN": 1570.0, "ZBL": 1620.0}}, "Sb on Ni": {"energy_in_the_laboratory_eV": 9224, "eV_Å²": {"r²SCAN": 3260.0, "ZBL": 3350.0}}}}]}, "electronic_states": {"about": "In r²SCAN. The screening is the energy as a share of the bare nuclei's repulsion. The spin is the excess of electrons with one spin over those with the other, or 2S. Where S² is well over S(S + 1), the determinant mixes several spin states, and its spin needn't be the true ground state's. Other methods' spins are given where their lowest configuration's differs. A dipole is positive if the second atom's end is. The next configuration's energy is over the lowest's, and is given only where one that was run lies within 1 eV. It has to differ in its numbers of σ, π, δ or φ electrons, or of doubly filled orbitals.", "values": [{"distance_Å": 0.3, "screening": 0.129, "electrons": "31 σ, 32 π, 12 δ, 4 φ", "spin": 1, "S²": 0.75, "highest_filled_level_eV": -2.43, "dipole_D": -0.64, "next_configuration_eV": 0.52, "starts_tried": 12}, {"distance_Å": 0.35, "screening": 0.101, "electrons": "30 σ, 36 π, 12 δ, 1 φ", "spin": 1, "S²": 0.75, "highest_filled_level_eV": -4.67, "dipole_D": 0.98, "starts_tried": 17}, {"distance_Å": 0.4, "screening": 0.081, "electrons": "31 σ, 36 π, 12 δ", "spin": 1, "S²": 0.75, "highest_filled_level_eV": -4.71, "dipole_D": 0.34, "starts_tried": 9}, {"distance_Å": 0.45, "screening": 0.0655, "electrons": "31 σ, 36 π, 12 δ", "spin": 1, "S²": 0.76, "highest_filled_level_eV": -7.21, "dipole_D": -0.39, "starts_tried": 7}, {"distance_Å": 0.5, "screening": 0.052, "electrons": "32 σ, 35 π, 12 δ", "spin": 1, "S²": 0.76, "highest_filled_level_eV": -5.87, "dipole_D": -0.88, "starts_tried": 6}, {"distance_Å": 0.6, "screening": 0.0332, "electrons": "32 σ, 35 π, 12 δ", "spin": 1, "S²": 0.76, "highest_filled_level_eV": -5.34, "dipole_D": -1.4, "starts_tried": 6}, {"distance_Å": 0.7, "screening": 0.0225, "electrons": "32 σ, 35 π, 12 δ", "spin": 1, "S²": 0.76, "highest_filled_level_eV": -6.13, "dipole_D": -0.7, "next_configuration_eV": 0.48, "starts_tried": 6}, {"distance_Å": 0.8, "screening": 0.0157, "electrons": "31 σ, 36 π, 12 δ", "spin": 1, "S²": 0.76, "highest_filled_level_eV": -6.63, "dipole_D": -1.43, "starts_tried": 6}, {"distance_Å": 0.9, "screening": 0.0111, "electrons": "31 σ, 36 π, 12 δ", "spin": 1, "S²": 0.76, "highest_filled_level_eV": -6.52, "dipole_D": -1.14, "next_configuration_eV": 0.52, "starts_tried": 8}, {"distance_Å": 1.0, "screening": 0.0077, "electrons": "32 σ, 35 π, 12 δ", "spin": 1, "S²": 0.76, "highest_filled_level_eV": -5.29, "dipole_D": -1.1, "starts_tried": 12}, {"distance_Å": 1.1, "screening": 0.00524, "electrons": "32 σ, 35 π, 12 δ", "spin": 1, "S²": 0.76, "highest_filled_level_eV": -4.71, "dipole_D": -1.21, "spin_in_other_methods": {"MP2": 3}, "next_configuration_eV": 0.35, "starts_tried": 13}, {"distance_Å": 1.2, "screening": 0.00354, "electrons": "33 σ, 34 π, 12 δ", "spin": 3, "S²": 3.76, "highest_filled_level_eV": -4.87, "dipole_D": 0.85, "spin_in_other_methods": {"ωB97M-V": 1}, "next_configuration_eV": 0.4, "starts_tried": 21}, {"distance_Å": 1.3, "screening": 0.00238, "electrons": "33 σ, 34 π, 12 δ", "spin": 3, "S²": 3.76, "highest_filled_level_eV": -5.3, "dipole_D": 0.38, "starts_tried": 29}, {"distance_Å": 1.4, "screening": 0.00158, "electrons": "33 σ, 34 π, 12 δ", "spin": 3, "S²": 3.76, "highest_filled_level_eV": -5.0, "dipole_D": -0.12, "next_configuration_eV": 0.42, "starts_tried": 27}, {"distance_Å": 1.5, "screening": 0.00102, "electrons": "34 σ, 33 π, 12 δ", "spin": 1, "S²": 0.76, "highest_filled_level_eV": -4.79, "dipole_D": -0.51, "spin_in_other_methods": {"PBE0": 3, "ωB97M-V": 3, "Hartree–Fock": 3}, "next_configuration_eV": 0.06, "starts_tried": 29}, {"distance_Å": 1.6, "screening": 0.00061, "electrons": "34 σ, 33 π, 12 δ", "spin": 1, "S²": 0.76, "highest_filled_level_eV": -4.68, "dipole_D": -0.82, "spin_in_other_methods": {"Hartree–Fock": 3}, "next_configuration_eV": 0.33, "starts_tried": 31}, {"distance_Å": 1.8, "screening": 0.000119, "electrons": "34 σ, 33 π, 12 δ", "spin": 1, "S²": 0.76, "highest_filled_level_eV": -4.6, "dipole_D": -1.2, "spin_in_other_methods": {"Hartree–Fock": 3}, "next_configuration_eV": 0.4, "starts_tried": 28}, {"distance_Å": 2.0, "screening": -0.000104, "electrons": "34 σ, 33 π, 12 δ", "spin": 1, "S²": 0.95, "highest_filled_level_eV": -4.6, "dipole_D": -1.45, "spin_in_other_methods": {"PBE0": 3, "ωB97M-V": 3, "Hartree–Fock": 3, "MP2": 3, "CCSD(T)": 3}, "next_configuration_eV": 0.01, "starts_tried": 38}, {"distance_Å": 2.2, "screening": -0.000219, "electrons": "34 σ, 34 π, 11 δ", "spin": 3, "S²": 3.76, "highest_filled_level_eV": -5.16, "dipole_D": -2.12, "spin_in_other_methods": {"LDA": 1, "Hartree–Fock": 5}, "next_configuration_eV": 0.18, "starts_tried": 44}]}, "convergence_with_the_basis": [{"distance_Å": 0.45, "r²SCAN_eV": {"double_zeta": 3039.0, "triple_zeta": 2994.5, "quadruple_zeta": 2984.1}, "triple_over_quadruple_in_%": 0.3}, {"distance_Å": 0.9, "r²SCAN_eV": {"double_zeta": 257.7, "triple_zeta": 253.5, "quadruple_zeta": 253.0}, "triple_over_quadruple_in_%": 0.2}, {"distance_Å": 1.4, "r²SCAN_eV": {"double_zeta": 23.65, "triple_zeta": 23.26, "quadruple_zeta": 23.2}, "triple_over_quadruple_in_%": 0.3}, {"distance_Å": 1.8, "r²SCAN_eV": {"double_zeta": 1.49, "triple_zeta": 1.364, "quadruple_zeta": 1.343}, "triple_over_quadruple_in_%": 1.6}], "against_VASP": {"about": "How close VASP's PAW files can come. These are other runs than those above: r²SCAN without spin and with Fermi smearing of 0.3 eV, for the pair and its atoms, so that both codes treat spin and occupations alike. The values are free energies. VASP had its PBE-made files, a cubic box of 11 Å and the stated cutoff. Its error is against PySCF with all electrons, and includes those of its frozen cores, its overlapping spheres, its cutoff and its box, and that of PySCF's basis. The box's reached 3.5% in tests with Cs, at 3 eV. VASP's error is given as a percentage only where the all-electron repulsion is over 3 eV. A null is a run that didn't converge or finish, as VASP's may not where its spheres overlap far.", "values": [{"distance_Å": 1.0, "all_electrons_eV": 157.0, "VASP_eV": {"Ni and Sb at 400 eV": 13.61, "Ni_pv and Sb at 400 eV": 18.88, "Ni_sv_GW and Sb_sv_GW at 900 eV": 154.1}, "error_in_%": {"Ni and Sb at 400 eV": -91.3, "Ni_pv and Sb at 400 eV": -88.0, "Ni_sv_GW and Sb_sv_GW at 900 eV": -1.9}}, {"distance_Å": 1.1, "all_electrons_eV": 96.52, "VASP_eV": {"Ni and Sb at 400 eV": 13.86, "Ni_pv and Sb at 400 eV": 20.69, "Ni_sv_GW and Sb_sv_GW at 900 eV": 93.01}, "error_in_%": {"Ni and Sb at 400 eV": -85.6, "Ni_pv and Sb at 400 eV": -78.6, "Ni_sv_GW and Sb_sv_GW at 900 eV": -3.6}}, {"distance_Å": 1.2, "all_electrons_eV": 59.53, "VASP_eV": {"Ni and Sb at 400 eV": 14.66, "Ni_pv and Sb at 400 eV": 21.82, "Ni_sv_GW and Sb_sv_GW at 900 eV": 58.21}, "error_in_%": {"Ni and Sb at 400 eV": -75.4, "Ni_pv and Sb at 400 eV": -63.3, "Ni_sv_GW and Sb_sv_GW at 900 eV": -2.2}}, {"distance_Å": 1.3, "all_electrons_eV": 36.73, "VASP_eV": {"Ni and Sb at 400 eV": 14.07, "Ni_pv and Sb at 400 eV": 19.95, "Ni_sv_GW and Sb_sv_GW at 900 eV": 36.41}, "error_in_%": {"Ni and Sb at 400 eV": -61.7, "Ni_pv and Sb at 400 eV": -45.7, "Ni_sv_GW and Sb_sv_GW at 900 eV": -0.9}}, {"distance_Å": 1.4, "all_electrons_eV": 22.11, "VASP_eV": {"Ni and Sb at 400 eV": 11.66, "Ni_pv and Sb at 400 eV": 15.53, "Ni_sv_GW and Sb_sv_GW at 900 eV": 22.05}, "error_in_%": {"Ni and Sb at 400 eV": -47.3, "Ni_pv and Sb at 400 eV": -29.8, "Ni_sv_GW and Sb_sv_GW at 900 eV": -0.2}}, {"distance_Å": 1.5, "all_electrons_eV": 12.59, "VASP_eV": {"Ni and Sb at 400 eV": 8.169, "Ni_pv and Sb at 400 eV": 10.28, "Ni_sv_GW and Sb_sv_GW at 900 eV": 12.59}, "error_in_%": {"Ni and Sb at 400 eV": -35.1, "Ni_pv and Sb at 400 eV": -18.3, "Ni_sv_GW and Sb_sv_GW at 900 eV": 0.1}}, {"distance_Å": 1.6, "all_electrons_eV": 6.415, "VASP_eV": {"Ni and Sb at 400 eV": 4.679, "Ni_pv and Sb at 400 eV": 5.617, "Ni_sv_GW and Sb_sv_GW at 900 eV": 6.433}, "error_in_%": {"Ni and Sb at 400 eV": -27.1, "Ni_pv and Sb at 400 eV": -12.4, "Ni_sv_GW and Sb_sv_GW at 900 eV": 0.3}}, {"distance_Å": 1.8, "all_electrons_eV": -0.082, "VASP_eV": {"Ni and Sb at 400 eV": -0.331, "Ni_pv and Sb at 400 eV": -0.271, "Ni_sv_GW and Sb_sv_GW at 900 eV": -0.072}}, {"distance_Å": 2.0, "all_electrons_eV": -2.564, "VASP_eV": {"Ni and Sb at 400 eV": -2.602, "Ni_pv and Sb at 400 eV": -2.624, "Ni_sv_GW and Sb_sv_GW at 900 eV": -2.56}}, {"distance_Å": 2.2, "all_electrons_eV": -3.27, "VASP_eV": {"Ni and Sb at 400 eV": -3.264, "Ni_pv and Sb at 400 eV": -3.282, "Ni_sv_GW and Sb_sv_GW at 900 eV": -3.265}}]}, "notes_on_the_results": {"doubts": ["The free Ni atom was run several times, for different pairs, and ended in determinants within 0.001 eV of each other, which differ in how its open shell is filled. Their highest filled levels run from -5.02 to -4.99 eV, so that level is unsure by 0.6%.", "At 1.5, 1.6, 1.8 Å MP2 is over 1.5 eV and over 10% from CCSD(T), so its second order isn't enough there."]}, "run_times": ["a free atom's levels in PySCF, in r²SCAN and then Hartree–Fock, to choose its frozen core, 2 runs (1 atoms): 14 to 17 s each on 16 vCPUs (AMD EPYC).", "all-electron runs of a free atom in PySCF: a search of its configurations in r²SCAN, and then LDA, PBE0, ωB97M-V, Hartree–Fock, MP2 and CCSD(T), 2 runs (1 atoms): 80 to 137 s each on 16 vCPUs (AMD EPYC).", "all-electron runs of the pair at each distance in PySCF: a search of its configurations in r²SCAN, and then LDA, PBE0, ωB97M-V, Hartree–Fock, MP2 and CCSD(T) (2 atoms): 5,073 s on 32 vCPUs (Intel Xeon).", "a search of the pair's configurations, in all-electron Hartree–Fock in PySCF (2 atoms): 6,758 s on 16 vCPUs (AMD EPYC).", "all-electron runs of a free atom in PySCF, from each high-spin filling of its s and d orbitals: r²SCAN, LDA, PBE0, ωB97M-V, Hartree–Fock, MP2 and CCSD(T) (1 atoms): 100 s on 16 vCPUs (AMD EPYC).", "all-electron r²SCAN single points without spin in PySCF, of the pair and its atoms (2 atoms): 210 s on 16 vCPUs (AMD EPYC)."]}